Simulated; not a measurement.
{"series": "Adatoms on Cu(111) with Pd in a quarter of its top layer", "what_changes": "the adatom", "about": "These values are gathered from the members' own records, and the series may have further members that aren't given here. A pair of members is compared in the methods that have both. The methods disagree on it if two put it in opposite orders, each by more than any stated margin, and it's otherwise too close to tell if one is within that margin. Signs are counted likewise. A percentage is null where the mean size is within the margin. Agreement between methods doesn't show that they're right.", "quantities": [{"quantity": "barrier for hopping, in the easiest direction, in eV", "methods_and_checks": ["Plane-wave PAW in the DFT code. Sites and paths were searched on a learned potential that was corrected to each member's first method, and were converged in every semilocal one, while any hybrid's values are single points. A barrier for hopping is the highest saddle on the lowest route that was found from the adatom's lowest site to a copy of it, less that site's energy. On flat faces, mostly of metals, r²SCAN+rVV10's barriers have a median error of 26% against 87 measurements, which misses our mark of 20%. No strained, capped, alloyed or partly covered metal was among them."], "members": [{"member": "Co", "r²SCAN+rVV10": 0.146, "PBEsol": 0.151, "RPBE": 0.099}, {"member": "Cu", "r²SCAN+rVV10": 0.186, "PBEsol": 0.162, "RPBE": 0.11}, {"member": "Mo", "r²SCAN+rVV10": 0.122, "PBEsol": 0.126, "RPBE": 0.078}, {"member": "Ru", "r²SCAN+rVV10": 0.221, "PBEsol": 0.248, "RPBE": 0.165}, {"member": "W", "r²SCAN+rVV10": 0.143, "PBEsol": 0.176, "RPBE": 0.103}], "agreement": {"margin": 0.02, "all methods": {"on_each_member's_sign": {"agree": 5, "disagree": 0}, "on_each_pair's_order": {"agree": 7, "disagree": 0, "too_close_to_tell": 3}}, "PBEsol against r²SCAN+rVV10": {"on_each_member's_sign": {"agree": 5, "disagree": 0}, "on_each_pair's_order": {"agree": 7, "disagree": 0, "too_close_to_tell": 3}, "mean_difference": 0.009, "mean_absolute_difference_as_percent_of_the_mean_size": 11.4, "mean_absolute_difference_in_changes_between_members_as_percent_of_their_mean_size": 56.8}, "RPBE against r²SCAN+rVV10": {"on_each_member's_sign": {"agree": 5, "disagree": 0}, "on_each_pair's_order": {"agree": 7, "disagree": 0, "too_close_to_tell": 3}, "mean_difference": -0.0526, "mean_absolute_difference_as_percent_of_the_mean_size": 32.2, "mean_absolute_difference_in_changes_between_members_as_percent_of_their_mean_size": 34.9}}}, {"quantity": "adsorption energy, in eV", "methods_and_checks": ["Plane-wave PAW in the DFT code. Sites and paths were searched on a learned potential that was corrected to each member's first method, and were converged in every semilocal one, while any hybrid's values are single points. An adsorption energy is from the clean slab and the free atom, and is negative where the atom binds. Against 26 measured adsorption energies of metal atoms, nearly all on metals, r²SCAN+rVV10's median error is 26% (0.53 eV; always guessing the measured median gives 15%), and it binds too strongly in 21. That misses our mark of 10%."], "members": [{"member": "Co", "r²SCAN+rVV10": -3.106, "PBEsol": -3.305, "RPBE": -2.335}, {"member": "Cu", "r²SCAN+rVV10": -3.142, "PBEsol": -3.065, "RPBE": -2.245}, {"member": "Mo", "r²SCAN+rVV10": -2.592, "PBEsol": -2.973, "RPBE": -2.048}, {"member": "Ru", "r²SCAN+rVV10": -3.427, "PBEsol": -3.889, "RPBE": -2.673}, {"member": "W", "r²SCAN+rVV10": -3.276, "PBEsol": -3.833, "RPBE": -2.721}], "agreement": {"margin": 0.02, "all methods": {"on_each_member's_sign": {"agree": 5, "disagree": 0}, "on_each_pair's_order": {"agree": 8, "disagree": 2}}, "PBEsol against r²SCAN+rVV10": {"on_each_member's_sign": {"agree": 5, "disagree": 0}, "on_each_pair's_order": {"agree": 9, "disagree": 1}, "mean_difference": -0.304, "mean_absolute_difference_as_percent_of_the_mean_size": 10.8, "mean_absolute_difference_in_changes_between_members_as_percent_of_their_mean_size": 83.2}, "RPBE against r²SCAN+rVV10": {"on_each_member's_sign": {"agree": 5, "disagree": 0}, "on_each_pair's_order": {"agree": 8, "disagree": 2}, "mean_difference": 0.704, "mean_absolute_difference_as_percent_of_the_mean_size": 22.7, "mean_absolute_difference_in_changes_between_members_as_percent_of_their_mean_size": 50.1}}}]}